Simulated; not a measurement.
{"formula": "LaYAsS", "space_group": "R3m", "property": "barrier to an atom's migration", "of": {"atom": "S", "mechanism": "interstitial", "path": "the easiest that leads in all three directions"}, "method": {"name": "r²SCAN+rVV10 in a supercell, on paths from nudged elastic bands in the learned potential PET-MAD", "program": "The DFT code, with UPET 0.3.1 and ASE 3.30 for the paths", "known_error": ""}, "notes": ["The barrier is the least energy, above the lowest form of one isolated interstitial, at which the hops that were found join into one network in three directions. The energy to make the interstitial, its binding to other defects, and zero-point motion are left out.", "The supercell has 64 atoms and repeats every 11.7 Å, with the crystal's lattice held. The interstitial is neutral, since the crystal is a metal.", "The potential's own figures and the hops' lengths come from structures that the learned potential PET-MAD relaxed and DFT didn't. The potential was trained on r²SCAN.", "Within one search, any second potential only recalculates the energies, with no atom moved, and its figures aren't given here.", "The search follows a limited number of forms and hops, and can miss a lower path.", "Fixed settings of the search for hops, unless a run says otherwise: BFGS relaxes the defect's forms to 0.015 eV/Å or for 150 steps, whichever comes first. Each hop is first relaxed halfway along, in up to 5 of the roomiest ways past the atoms in between. Only hops that may bear on a barrier, and a few more, get a band, by one of those ways. Another way gets one only if its middle lies below that band's top, so a lower way can be missed. A band starts with 5 to 9 images between its ends, and has springs of 1 eV/Å² and the improved tangent. FIRE moves it to 0.3 eV/Å or for 25 steps, and then, with its top image climbing and looser limits for the others, to 0.04 eV/Å or for 80 steps. A band that passes a resting place is split there. A top image that hasn't settled is then moved on its own, by BFGS. A hop is given up if its ends relax to other places, if over 0.12 eV/Å is left on its top image, or if an atom jumps over 2.2 Å between images. In a larger cell BFGS relaxes each form and saddle to 0.01 eV/Å or for 110 steps, with a saddle kept from moving along its unstable mode, or along its band if none is found. It counts as lost there if its fastest atom's distance to one of its 4 nearest neighbours changes by over 0.3 Å. Any band still running 120 minutes into the search is stopped, and so is any relaxation at 180 minutes.", "Fixed settings of the denser bands in PET-MAD: up to 12 hops that still have no saddle, and may decide the easiest path or the barrier that was asked for, get such bands from two starts, and keep the lower. Those have 7 to 35 images between their ends, whatever number the run has set, and springs of 5 eV/Å². FIRE moves them whole for up to 250 steps, and only then do their top images climb, by BFGS. They are given up 220 minutes into the search, and in this potential the search's other two limits on time are 180 minutes longer than usual.", "Fixed settings of DFT's correction of a hop: it takes up to 10 quasi-Newton steps, which start from the potential's force constants and move no atom over 0.2 Å. They end once the next is predicted to change the energy by under 0.02 eV, or 0.06 after the last that is allowed, and that change is added. A saddle whose first forces reach 0.15 eV/Å (rms) is also tested by a step off it, if any step is left."], "caution": "Some of these results are doubtful; see the notes after them.", "values": {"barrier_in_all_three_directions_eV": 2.23, "hops_calculated_in_DFT": [{"between": "form A and form C", "length_Å": 2.99, "saddle_above_the_lowest_form_eV": 2.21}, {"between": "form C and form C", "atoms_move_in_step": false, "atoms_move_by_Å": [4.74, 2.64], "saddle_above_the_lowest_form_eV": 2.23}, {"between": "form A and form C", "atoms_move_by_Å": [4.74, 2.53], "saddle_above_the_lowest_form_eV": 2.56}], "energy_above_the_lowest_form_eV": {"form A": 0.0, "form B": 0.33}, "neighbours_of_the_atom_that_moves_farthest": {"at_the_limiting_saddle": "1 As at 2.20 Å and 2 Y at 2.49 to 2.78 Å", "nearest_other_atom_there": "La at 2.63 Å", "nearest_As_there_had_they_not_moved": "1.36 Å", "nearest_As_when_it_is_on_its_lattice_site": "6 at 3.95 to 4.31 Å"}, "by_the_learned_potential_alone": {"barrier_in_all_three_directions_without_size_correction_eV": null, "energies_along_the_limiting_hop_without_size_correction_eV": [0.71, 1.27, 1.98, 1.63, 1.2, 1.07, 1.38, 1.89, 2.06, 1.59, 0.71], "limiting_hop_bows_by_Å": 1.1}}, "structure": {"cell": {"a": 4.133, "c": 20.227}, "sites": [["La", "3a", 0, 0, 0], ["Y", "3a", 0, 0, 0.4992], ["As", "3a", 0, 0, 0.2444], ["S", "3a", 0, 0, 0.7554]], "relaxed_in": "r²SCAN+rVV10", "starting_structure": "a calculated one from the Alexandria database"}, "ground_state": {"method": "r²SCAN+rVV10", "program": "dft", "energy_above_hull_meV_per_atom": 27, "magnetic_order": "none"}, "notes_on_the_results": {"notes": ["As the potential relaxes it in this supercell, without DFT, the interstitial can rest in several forms. Form A is at (0.00, 0.00, 0.38), with 1 Y at 2.52 Å, 3 La at 2.63 Å and 3 S at 2.92 Å. Form B, which is 0.40 eV higher, is at (0.67, 0.33, 0.46), with 3 Y at 2.57 Å, 1 La at 2.64 Å, 1 As at 2.79 Å and 3 S at 2.89 Å. Form C, which is 0.71 eV higher, is at (0.00, 0.00, 0.62), with 1 Y at 2.55 Å, 3 La at 2.63 Å, 3 As at 2.85 Å and 1 S at 2.93 Å.", "The barrier isn't corrected for the strain between the defect and its periodic copies, which is often worth 0.1 eV. The potential's correction, from a cell of 256 atoms (20.2 Å), wasn't applied, since its energies shift there against each other by up to 0.57 eV, which is more than strain would explain, so the cell's size may matter more than usual. With the larger cell's energies, the potential's own barrier would go from 2.06 to 1.80 eV. No elastic band was run there, and its forms and saddles were only relaxed again, so one of them may have turned into another.", "In the potential, and before any correction for the cell's size, the limiting hop has a resting place on the way, 0.99 eV below the saddle.", "On the potential's interstitial and saddle, r²SCAN+rVV10 found forces of 0.08 eV/Å (rms). Relaxing them in r²SCAN+rVV10 moved atoms by up to 0.13 Å. That took 1 step for the interstitial and 1 step for the saddle.", "Of 29 candidate hops, the potential has a finished band for 21. The search dropped 5 of the 29 beforehand, for lying over about 5 eV halfway or for sliding to another resting place. With no correction for the cell's size, it has the limiting hop's top at 2.06 eV. The lowest hops that this calculation left to the potential are one from form A to form B, in which 2 atoms move together, by 2.53 and 2.50 Å, with its top at 1.22 eV; one from form A to form A, in which 2 atoms move together, by 2.53 and 2.53 Å, at 1.65 eV; one from form B to form B, of 4.13 Å along a, at 2.00 eV by a path that bows 2.0 Å. Those with no finished band include one from form B to form B, in which 2 atoms move, by 2.50 and 2.50 Å, whose roughly relaxed middle lies at 2.10 eV.", "The easiest path, which crosses the crystal in the ab plane, takes 1.61 eV, by a calculation that rests partly on structures which only the potential relaxed.", "The potential's own barrier has no value, since the top of a hop that may decide the barrier changes from 1.22 to 0.98 eV between supercells of 64 and 256 atoms. Taken as they stand, its energies give 2.06 eV in this supercell."]}, "run_times": {"this_property": ["The learned potential PET-MAD, relaxations and nudged elastic bands for an interstitial's hops, then single points of the smaller cell in PET-OMat (65 atoms, at least 21 paths, minima and saddles relaxed again with 257 atoms): 3.5 h on 16 vCPUs (AMD EPYC).", "The learned potential PET-MAD, finite-difference Hessian to precondition DFT's steps, 5 runs (65 atoms): 42 to 70 s each on 4 vCPUs (AMD EPYC), summing to 4.2 min.", "r²SCAN+rVV10 single point, 10 runs (65 atoms, 32 k-points): 31 s to 3.4 min each on 16 vCPUs, summing to 16 min.", "Together these used 60 vCPU-hours."]}}